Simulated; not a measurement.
{"formula": "BaAu11Ga", "space_group": "C2/m", "property": "electric field gradients and quadrupole couplings", "method": {"name": "r²SCAN", "program": "dft", "known_error": "These runs use's own PAW data, which differ from the ground state's."}, "notes": ["The gradients are for atoms at rest. Vzz is the tensor's principal value of largest size. A coupling is the size of eQVzz/h, for the isotope's tabulated quadrupole moment Q (Stone, IAEA, INDC(NDS)-0833, 2021). A site's number counts its element's sites in the structure's order.", "Spin–orbit coupling is left out, which can move the gradients at and beside Au. In our tests it moved some heavy elements' by next to nothing, and Bi's in Bi₂Se₃ by over half."], "caution": "Some of these results are doubtful; see the notes after them.", "structure": {"cell": {"a": 5.52, "b": 13.113, "c": 7.301, "beta": 105.01}, "sites": [["Ba", "2a", 0, 0, 0], ["Au", "2c", 0, 0, 0.5], ["Au", "4e", 0.25, 0.25, 0], ["Au", "8j", 0.0712, 0.3914, 0.23], ["Au", "8j", 0.1251, 0.1826, 0.3489], ["Ga", "2d", 0, 0.5, 0.5]], "relaxed_in": "r²SCAN", "starting_structure": "a calculated one from the Alexandria database"}, "values": {"sites": {"Ba": {"Vzz_1e21_V_per_m2": -1.83, "asymmetry": 0.85, "isotope": "137Ba", "quadrupole_coupling_size_MHz": 10.5, "highest_NQR_line_MHz": 5.82}, "Au1": {"Vzz_1e21_V_per_m2": -15.7, "asymmetry": 0.77, "Vzz_axis": "along b", "isotope": "197Au", "quadrupole_coupling_size_MHz": 208, "highest_NQR_line_MHz": 114}, "Au2": {"Vzz_1e21_V_per_m2": 25.4, "asymmetry": 0.61, "Vzz_axis": "at 68° to its shortest bond (to Au)", "isotope": "197Au", "quadrupole_coupling_size_MHz": 336, "highest_NQR_line_MHz": 178}, "Au3": {"Vzz_1e21_V_per_m2": -17.6, "asymmetry": 0.29, "Vzz_axis": "at 36° to its shortest bond (to Ga)", "isotope": "197Au", "quadrupole_coupling_size_MHz": 233, "highest_NQR_line_MHz": 118}, "Au4": {"Vzz_1e21_V_per_m2": -13.2, "asymmetry": 0.73, "Vzz_axis": "at 21° to its shortest bond (to Au)", "isotope": "197Au", "quadrupole_coupling_size_MHz": 174, "highest_NQR_line_MHz": 94.6}, "Ga": {"Vzz_1e21_V_per_m2": -10.1, "asymmetry": 0.17, "isotope": "69Ga", "quadrupole_coupling_size_MHz": 41.9, "highest_NQR_line_MHz": 21.1}}}, "ground_state": {"method": "r²SCAN", "program": "dft", "energy_above_hull_meV_per_atom": 19, "magnetic_order": "none"}, "notes_on_the_results": {"notes": ["By Löwdin's projections in the DFT code, Au1's d orbitals hold 9.70 electrons, and dxy + dx²−y² − (dxz + dyz)/2 − dz² is 0.00, with z along the axis of Vzz; Au2's d orbitals hold 9.73 electrons, and dxy + dx²−y² − (dxz + dyz)/2 − dz² is −0.01, with z along the axis of Vzz; Au3's d orbitals hold 9.72 electrons, and dxy + dx²−y² − (dxz + dyz)/2 − dz² is +0.05, with z along the axis of Vzz. These counts move charge from anions to cations, so they compare only between sites with like neighbours, and to about 0.03 electron. A positive imbalance makes Vzz more positive, but uneven p orbitals, which aren't counted, often outweigh it.", "The gradient at Au1, Au2, Au3 and Au4 is less sure than the known error says. Those of linear gold(I) were 11 to 38% too small, and those of square-planar gold(III) up to 1.9 mm/s off, most of all where the measured one is near zero.", "At Ba and Ga, a coarser mesh of k-points may change the gradient by up to a quarter, or by 0.04 × 10²¹ V/m² where it is small.", "Where the asymmetry is near 1, Vzz's sign and axis say little."]}, "run_times": {"this_property": ["r²SCAN single point with electric field gradients (13 atoms, 756 k-points): 1.7 min on 16 vCPUs (Intel Xeon).", "r²SCAN single point with electric field gradients on a coarser k-mesh as a check (13 atoms, 375 k-points): 2.7 min on 4 vCPUs (Intel Xeon).", "r²SCAN single point (13 atoms, 375 k-points): 34 s on 16 vCPUs (AMD EPYC).", "Together these used 47 vCPU-minutes."]}}